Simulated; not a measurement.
{"formula": "FeSi", "space_group": "P2_13", "property": "sound speeds, the Debye temperature, and rough estimates of the thermal conductivity", "method": {"name": "Christoffel's equation for sound, starting from the crystal as relaxed in r²SCAN+D4", "program": "dft", "in_general": "The elastic constants, from strained cells in the ground state's own method, give the speeds and the Debye temperature. Cahill's model gives the conductivity of a glass, and Slack's formula a rough one for the crystal, with no scattering calculated and the anharmonicity guessed from Poisson's ratio. In our test on 51 measured crystals, with r²SCAN's elastic constants, Slack's was typically off by a factor of 2.6, either way. The ground state's own program gives the stresses. Our own scripts fit the elastic constants to them, and apply the published formulas."}, "values": {"longitudinal_sound_speed_of_a_polycrystal_in_km/s": null, "shear_sound_speed_of_a_polycrystal_in_km/s": null, "Debye_mean_of_the_sound_speeds_in_km/s": null, "highest_sound_speed_in_any_direction_in_km/s": null, "lowest_sound_speed_in_any_direction_in_km/s": null, "acoustic_impedance_of_a_polycrystal_in_MRayl": null, "Debye_temperature_from_the_elastic_constants_in_K": null, "least_lattice_thermal_conductivity_at_300_K_by_Cahill's_model_in_W/(m_K)": null, "lattice_thermal_conductivity_at_300_K_by_Slack's_formula_in_W/(m_K)": null}, "structure": {"cell": {"a": 4.391}, "sites": [["Fe", "4a", 0.113, 0.113, 0.113], ["Si", "4a", 0.4087, 0.4087, 0.4087]], "relaxed_in": "r²SCAN+D4", "starting_structure": "a calculated one from the Materials Project"}, "notes_on_the_results": {"notes": ["Sound, from the elastic constants by the DFT code's r²SCAN+D4: not settled, since a strained cell's calculation failed."]}, "run_times": {"this_calculation": ["r²SCAN+D4 relaxation in a fixed cell for the elastic constants, 3 runs (8 atoms, 16×16×16 k-mesh, spin-polarised): from 28 min (4 steps) to 2.1 h (5 steps) on 16 vCPUs (AMD EPYC), summing to 4.5 h.", "r²SCAN+D4 relaxation in a fixed cell for the elastic constants, with its SCF unconverged, 5 runs (8 atoms, 16×16×16 k-mesh, spin-polarised): 22 to 73 min each on 16 vCPUs (AMD EPYC), summing to 3.8 h.", "Together these used 133 vCPU-hours."]}}